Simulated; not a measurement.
{"property": "capture of carriers at a defect's level", "host": "β-Si₃N₄", "formula": "Si3N4", "space_group": "P6_3/m", "defect": "O on a site of N next to a vacancy of Si", "symbol": "O_N–v_Si", "level": "(+1/0)", "method": "Every value is calculated by DFT, and not measured, in our plane-wave PAW DFT code. Each is under its method's name: the screened hybrid HSE06; DD-r²SCAN, which is r²SCAN with a share of 1/ε∞ = 0.248 of unscreened exact exchange; the middle-range hybrid HISS; or plain r²SCAN, whose gap is too narrow. The cell has 168 sites, on r²SCAN's lattice, with one mean-value k-point and smooth cutoffs centred on 510 eV (HSE06 and HISS) and 540 eV (DD-r²SCAN and r²SCAN). Each charge's start came from a search of many sites, shapes and spins in r²SCAN and HSE06, on an earlier build, or from further HSE06 relaxations that bettered it. HSE06 relaxed those starts. To find two states that a downhill path joins, one charge's structure is then given the other charge and relaxed. Each method relaxed both states at those spins, and followed each along the line through the minima, with closed shells kept unpolarised. Lower electronic states were searched for at both minima's structures, and not at the other points. The points take a looser SCF tolerance than the default, which moved a test's energy by under 0.2 meV. Where the carrier leaves its orbital on the defect, the difference of the two curves is extended as a straight line. Levels have Kumagai and Oba's correction (Phys. Rev. B 89, 195205), and count from that method's own band edges. The ions beyond the cell are added, as a second vibration that a point charge displaces, to the relaxation energies, Huang–Rhys factors, light, barriers and cross-sections. Cross-sections follow Alkauskas, Yan and Van de Walle (Phys. Rev. B 90, 075202), on each method's anharmonic curves. All take HSE06's electron–phonon coupling with the bands within 26 meV of the edge, uncorrected for the cell's charge, and a point charge's Sommerfeld factor at HSE06's harmonic mean mass. That analysis is by our own code. There is no spin–orbit coupling, dispersion term, vibrational entropy or narrowing of the gap by vibrations.", "lab_check": {"result": "This kind missed most of the marks that were set before it was compared with measurements. Only its levels passed. The figures are HSE06's, mostly for Si, Ge and GaN, and no gate oxide or silicon nitride was checked.", "levels": "Passed in HSE06 and DD-r²SCAN, and missed in the other two. 55 of 57 were found, and missed by 0.13 eV on average (10% of the gap), and by up to 0.67. DD-r²SCAN's missed by 0.13, HISS's by 0.18 and r²SCAN's by 0.28. Differences within a host missed by 0.14 eV, which is 90% of their mean size, though those over 0.2 eV had the right sign in 93% of pairs. The only three in oxides (Ga₂O₃ and ZnO) were all about 0.4 eV too shallow (34 to 71% of their depth). HSE06's gaps of GaN and AlN are 8% too narrow, and the other hybrids' 5 to 16% too wide. Oxides' gaps may be further off.", "relaxation_energies": "Missed. 20 were too large by 0.17 eV on average (53% of the measured mean), as an offset and not a factor, and the other hybrids' were larger still. In GaN about 0.07 eV of that comes from how the measured ones are defined. Changes within a host were good to 28%, and those over 0.1 eV had the right sign in 96% of pairs. Ten phonon energies were 37% too low, largely as they leave out the ions beyond the cell.", "light": "Missed. All 16 energies were too low, by 0.45 eV on average (17%; DD-r²SCAN's missed by 12% and HISS's by 11%) and by up to 1.3 in ZnO, though changes over 0.2 eV within a host all had the right sign. Ten widths in GaN were within 11% on average, but their order was unreliable.", "cross_sections": "Missed badly. 30 of 44 got a value. The 16 that release under three times their relaxation energy were off by a median factor of 10, and by up to 10⁵. The other 14 were off by a median factor of about 6,000, and by up to 10¹⁰ or more, nearly all too low, as were all 7 at attractive centres.", "barriers": "Missed. The cross-sections' own had a value for only 11, which missed by 0.02 eV on average, or as much as their size. Of the 16 classical barriers on the curves, 8 were under 0.1 eV, and the rest were 0.12 to 2.3 eV. So a high barrier or a small cross-section here doesn't show that the real capture is slow."}, "known_error": "A random sample, of 69 levels of 25 defects, was repeated in HSE06 in a cell about twice as large, at one k-point. In gaps over 2 eV the levels moved by 0.3% of the gap on average, the relaxation energies by 1.5% of their mean and the barriers by 5% of theirs. In narrower gaps those were 1.3%, 7% and 27%, the last mostly in a few cases. Cross-sections typically moved under twofold, but at worst by over 10⁵ (in Ge). By the later, fuller set of those repeats, about one in nine distances between the minima, and one in seven Huang–Rhys factors, moved by 10% or more. Searching 26 crossings in all coordinates changed their barriers by about 20% of their mean, and lowered 5 by over 0.1 eV. In a small cell, VASP's HSE06 repeated 172 sums of the two relaxation energies to 0.3% of their mean in the wider gaps, and to 0.5% in the narrower. In one more it ended in another electronic state, and was 55% higher. A barrier that rests on an extended curve is rough. Searching 61 defects again, with three times the random moves, found a lower state at 7 of their 183 stable charges (4%).", "definitions": "Q is the mass-weighted distance along the straight line from the higher charge's minimum (x = 0) to the lower's (x = 1). A charge's relaxation energy is its energy at the other's structure above its own minimum. Its phonon energy is from the cell's curvature along Q about that minimum, and its Huang–Rhys factor counts the phonons in its relaxation. A barrier on the curves is the least classical energy at which the two states meet, with the carrier at its band's edge. Tunnelling or a crossing off the line can make a real activation energy far lower, and a repulsive centre's field adds to it. Marcus's is (released − λ)²/4λ, for the mean relaxation energy λ, where the two are within twofold. A capture is inverted if it releases more than the final charge's relaxation energy. Light's energies are vertical ones, between the level and that band's edge. They're given where they lie in the gap and both charges keep the carrier on the defect, and don't show that it glows. A width is at half height, for a Gaussian. It takes one vibration along the line for all those in the cell, and so is narrower than they would give wherever soft and stiff ones both take part. A cross-section is for direct capture by many phonons alone, into one final structure, and is the coefficient over √(3kT/m), with the density-of-states mass. It leaves out capture through excited or hydrogen-like states, other vibrations, Auger capture and light, so a real one can be far larger. The carrier is taken to be in its band, though many oxides trap holes by themselves. A host's atom between the sites, with an empty site beside it, has sometimes just swung aside by about 1 Å, with its bonds whole. A small v is a vacancy.", "notes_with_values_in_HSE06_unless_they_name_another_method": ["Some of these results are doubtful; see the notes after them."], "band_gap_eV": {"HSE06": 5.77, "DD-r²SCAN": 6.95, "HISS": 6.62, "r²SCAN": 4.99}, "level_above_valence_band_eV": {"HSE06": 1.86, "DD-r²SCAN": 2.24, "HISS": 2.25, "r²SCAN": 1.19}, "distance_between_the_minima_u½Å": {"HSE06": 1.57, "DD-r²SCAN": 1.57, "HISS": 1.51, "r²SCAN": 1.61}, "longest_move_of_an_atom_Å": {"HSE06": 0.3, "DD-r²SCAN": 0.3, "HISS": 0.29, "r²SCAN": 0.31}, "part_of_each_relaxation_energy_from_ions_beyond_the_cell_eV": 0.21, "states": [{"charge": 1, "net_spin_μB": 0, "structure_in_HSE06": "One N lies between the sites, with 2 N at 1.29 to 1.31 Å. One O lies 0.38 Å from a 3-fold site of N, with 2 Si at 1.62 to 1.64 Å. A 4-fold site of Si is empty, 1.10 Å from the N and 2.10 Å from the O. A 3-fold site of N is empty, 2.78 Å from the N and 3.08 Å from the O. The two empty sites are 1.73 Å apart. Those two atoms are 2.47 Å apart.", "relaxation_energy_eV": {"HSE06": 1.38, "DD-r²SCAN": 1.47, "HISS": 1.48, "r²SCAN": 1.26}, "phonon_energy_meV": {"HSE06": 60, "DD-r²SCAN": 62, "HISS": 64, "r²SCAN": 57}, "Huang_Rhys_factor": {"HSE06": 21.0, "DD-r²SCAN": 22.0, "HISS": 21.0, "r²SCAN": 20.0}}, {"charge": 0, "net_spin_μB": 1, "structure_in_HSE06": "One N lies between the sites, with 2 N at 1.41 to 1.42 Å. One O lies 0.33 Å from a 3-fold site of N, with 2 Si at 1.62 to 1.64 Å. A 4-fold site of Si is empty, 1.40 Å from the N and 2.05 Å from the O. A 3-fold site of N is empty, 3.07 Å from the N and 3.05 Å from the O. The two empty sites are 1.73 Å apart. Those two atoms are 2.57 Å apart.", "relaxation_energy_eV": {"HSE06": 1.22, "DD-r²SCAN": 1.3, "HISS": 1.3, "r²SCAN": 1.19}, "phonon_energy_meV": {"HSE06": 66, "DD-r²SCAN": 68, "HISS": 70, "r²SCAN": 63}, "Huang_Rhys_factor": {"HSE06": 17.0, "DD-r²SCAN": 18.0, "HISS": 17.0, "r²SCAN": 17.0}}], "electron_capture": {"reaction": "O_N–v_Si(+1) + e⁻ → O_N–v_Si(0)", "centre": "attractive", "energy_released_eV": {"HSE06": 3.9, "DD-r²SCAN": 4.72, "HISS": 4.38, "r²SCAN": 3.8}, "barrier_on_the_curves_eV": {"HSE06": "not found, as the level stops moving", "DD-r²SCAN": "not found, as the level stops moving", "HISS": "not found, as the level stops moving", "r²SCAN": "not found, as the level stops moving"}, "Marcus's_barrier_eV": {"HSE06": 1.31, "DD-r²SCAN": 2.0, "HISS": 1.61, "r²SCAN": 1.36}, "emitted_light_eV": {"HSE06": 2.69, "DD-r²SCAN": 3.42, "HISS": 3.08, "r²SCAN": 2.61}, "its_width_at_0_K_eV": {"HSE06": 0.61, "DD-r²SCAN": 0.63, "HISS": 0.64, "r²SCAN": 0.59}, "absorbed_light_that_frees_the_carrier_eV": {"HSE06": 5.28, "DD-r²SCAN": 6.19, "HISS": 5.86}, "no_cross_section": "The curves give none."}, "hole_capture": {"reaction": "O_N–v_Si(0) + h⁺ → O_N–v_Si(+1)", "centre": "neutral", "energy_released_eV": {"HSE06": 1.86, "DD-r²SCAN": 2.24, "HISS": 2.25, "r²SCAN": 1.19}, "barrier_on_the_curves_eV": {"HSE06": 0.05, "r²SCAN": 0.0}, "Marcus's_barrier_eV": {"HSE06": 0.06, "DD-r²SCAN": 0.13, "HISS": 0.13, "r²SCAN": 0.0}, "emitted_light_eV": {"HSE06": 0.48, "DD-r²SCAN": 0.77, "HISS": 0.77}, "absorbed_light_that_frees_the_carrier_eV": {"HSE06": 3.08, "DD-r²SCAN": 3.53, "HISS": 3.55, "r²SCAN": 2.38}, "doubts_on_the_cross_section": "With the coupling at O_N–v_Si(0) instead, HSE06 gives 1e-16 cm².", "direct_multiphonon_cross_section_at_300_K_cm²": {"HSE06": 3.5e-15, "DD-r²SCAN": 1.1e-15, "HISS": 1.1e-15, "r²SCAN": 9.4e-15}, "its_range_among_the_hybrids_in_decades": 0.5, "in_HSE06": {"coupling_eV_per_u½Å": 0.044, "coupling_taken_at": "O_N–v_Si(+1)", "Sommerfeld_factor_at_300_K": 1.0, "coefficient_at_300_K_cm³_per_s": 4.1e-08, "cross_section_cm²": {"150 K": 4.7e-15, "450 K": 3.2e-15}, "its_activation_energy_near_300_K_eV": -0.01}}, "agreement_between_methods": {"the_level_lies": {"in the gap's lower half": "HSE06, DD-r²SCAN, HISS and r²SCAN"}, "the_electron's_capture_is": {"inverted": "HSE06, DD-r²SCAN, HISS and r²SCAN"}, "the_hole's_capture_is": {"inverted": "HSE06, DD-r²SCAN and HISS", "not inverted": "r²SCAN"}, "range_of_λ_among_the_hybrids_as_percent_of_its_mean": 7}, "atoms_in_HSE06": {"orbital_that_takes_the_carrier": "By Löwdin's projections at x = 0.5 and one k-point, which can make like atoms differ, it has 50% on N1 (mostly p), 21% on N2 (mostly p) and 13% on N3 (mostly p), and 1% on the half of the atoms that is furthest from the defect.", "bonds_and_near_distances_that_change_most_Å_from_+1_to_0": ["N2–N1 1.293 → 1.406", "N3–N1 1.313 → 1.423", "N3–N2 2.301 → 2.406", "N3–Si7 1.901 → 1.806", "N2–Si5 1.880 → 1.788", "N2–O1 3.217 → 3.146", "N2–Si8 1.836 → 1.768", "Si6–N3 1.793 → 1.747", "N3–O1 3.169 → 3.124"], "columns": "atom | place at x = 0, in Å from the defect's middle | move to x = 1, in Å | moments at x = 0 and 1, in μB | Bader charges likewise", "nearest_atoms": ["O1 | -0.86 -0.53 -1.40 | 0.03 -0.01 0.04 | 0.00 0.01 | -1.68 -1.68", "N1 | 0.32 -1.09 0.69 | 0.06 -0.29 0.05 | 0.00 0.59 | 0.05 -0.10", "N2 | -0.35 -0.82 1.76 | -0.06 0.03 -0.01 | 0.00 0.16 | -1.21 -1.52", "N3 | 1.61 -0.85 0.55 | 0.05 0.07 -0.05 | 0.00 0.09 | -1.28 -1.56", "Si1 | -0.79 2.68 0.35 | 0.01 -0.01 0.01 | 0.00 0.00 | 2.38 2.37", "Si2 | 1.77 2.37 0.36 | 0.00 -0.02 0.00 | 0.00 0.00 | 2.37 2.37", "Si3 | 0.10 -0.04 -2.61 | 0.01 -0.01 0.03 | 0.00 0.00 | 3.23 3.23", "Si4 | -2.10 -1.58 -1.18 | 0.01 0.00 0.03 | 0.00 0.00 | 3.23 3.22", "Si5 | -2.05 -1.63 1.75 | 0.05 0.02 0.01 | 0.00 0.02 | 3.16 3.17", "Si6 | 2.67 -1.22 1.95 | -0.03 0.00 -0.07 | 0.00 0.03 | 3.19 3.18", "Si7 | 2.50 -1.23 -1.08 | -0.01 0.02 0.04 | 0.00 0.02 | 3.16 3.17", "Si8 | 0.28 -0.06 3.31 | -0.03 -0.02 -0.08 | 0.00 0.03 | 3.17 3.18"]}, "curves_in_HSE06": {"columns": "x | Q in u½Å | the cell's energy in eV above its own minimum, of O_N–v_Si(+1) | of O_N–v_Si(0). Brackets mark a point that the curve leaves out, as one charge's electrons are changing their state there or before it, and a dash one that wasn't obtained.", "points": ["-1.69 | -2.65 | 2.631 | (4.210)", "-1.24 | -1.93 | 1.402 | (3.186)", "-0.78 | -1.23 | 0.580 | 2.366", "-0.35 | -0.56 | 0.126 | 1.623", "0.00 | 0.00 | 0.000 | 1.011", "0.25 | 0.39 | 0.068 | 0.617", "0.50 | 0.78 | 0.281 | 0.294", "0.75 | 1.17 | 0.650 | 0.078", "1.00 | 1.57 | 1.173 | 0.000", "1.34 | 2.10 | 2.095 | 0.154", "1.67 | 2.61 | 3.109 | 0.602", "2.02 | 3.16 | (4.221) | 1.388", "2.41 | 3.77 | – | 2.572"]}, "host_crystal": {"primitive_cell_Å": ["0.0000 0.0000 -2.9061", "3.8027 -6.5865 0.0000", "-7.6055 0.0000 0.0000"], "supercell_matrix": [[0, 2, 1], [0, 1, -1], [-4, -1, 0]], "nearest_image_Å": 13.2, "means_over_directions_in_r²SCAN": {"optical_permittivity": 4.02, "static_permittivity": 7.75, "mean_longitudinal_optical_phonon_meV": 130}, "masses_of_one_band_and_valley_in_HSE06": {"electron": {"density_of_states": 0.71, "harmonic_mean": 0.47}, "hole": {"density_of_states": 1.0, "harmonic_mean": 0.96}}}, "notes_on_the_results": {"notes_with_values_in_HSE06_unless_they_name_another_method": ["The search for starts, in HSE06 or r²SCAN, met a state well under its own lowest O_N–v_Si(+1), at this charge or another, in which the host had rearranged further or another defect had formed. That state wasn't taken as a start.", "In r²SCAN the search's lowest O_N–v_Si(+1) had a net spin of 2 μB, but that method's values here are at HSE06's spin.", "This O_N–v_Si(0) lies 1.06 eV above the lowest that was found at that charge, and so is metastable. The level between the two charges' lowest states is at 0.80 eV from the valence band's edge.", "In HSE06, DD-r²SCAN, HISS and r²SCAN the level stops moving along the line before it reaches the conduction band. An excited state, which an extended curve may follow, or other motions could still take it there, so this doesn't show that electrons are captured slowly."]}, "run_times": ["HSE06 relaxation and search for lower electronic states in our DFT code, 4 runs (167 atoms): 17 to 35 s each on one H100.", "HSE06 in our DFT code: both charges' relaxations, the points of both curves, and the searches for lower electronic states (167 atoms): 138 s on one H100.", "HSE06 relaxation of the perfect supercell, and band edges in the primitive cell, in our DFT code (168 atoms): 12 s on one H200.", "HSE06 electron–phonon couplings with the band edges in our DFT code (167 atoms): 104 s on one H100.", "DD-r²SCAN in our DFT code: both charges' relaxations, the points of both curves, and the searches for lower electronic states (167 atoms): 169 s on one H100.", "DD-r²SCAN relaxation of the perfect supercell, and band edges in the primitive cell, in our DFT code (168 atoms): 16 s on one H200.", "HISS in our DFT code: both charges' relaxations, the points of both curves, and the searches for lower electronic states (167 atoms): 183 s on one H100.", "HISS relaxation of the perfect supercell, and band edges in the primitive cell, in our DFT code (168 atoms): 27 s on one H200.", "r²SCAN in our DFT code: both charges' relaxations, the points of both curves, and the searches for lower electronic states (167 atoms): 674 s on 32 vCPUs (AMD EPYC 9755).", "r²SCAN relaxation of the perfect supercell, and band edges in the primitive cell, in our DFT code (168 atoms): 9 s on 32 vCPUs (AMD EPYC)."]}